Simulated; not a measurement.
{"film": "amorphous In–Zn oxide (In:Zn = 5:1)", "defect": "an oxygen vacancy", "method": "Plane-wave PAW DFT in VASP 6.6.1, with the potentials In_d, Ga_d_GW, Zn, O and H, at 450 eV, in a periodic amorphous cell of about 72 metal atoms, made self-consistent at the one k-point (¼, ¼, ¼). Each run begins with a rough one in PBEsol, which in a charged cell gives a BRMIX warning, as it starts from neutral atoms. Every run is a single point at a structure that r²SCAN relaxed in our DFT code, in a cell that a learned potential had quenched. A defect's structure is a minimum from a search about one site. It needn't be the lowest there, nor its charge the stable one. The cell has one defect for about 100 O, and a uniform background cancels any charge. Its O are matched to the perfect film's by the least movement, which also names any vacant site, and a distance from the defect is from the nearest of that site and its H. The O K edge is the absorption of X-rays by one O's 1s electron, in the dipole approximation, as the mean of three polarisations. The cell is made self-consistent, without spin, with a whole 1s electron or half of one taken from that O and from the cell, in the meta-GGA r²SCAN or LAK. With that density held, the empty levels are found at four special k-points. A line's energy is its level, plus the cost in total energy of the whole hole in the same functional, plus one constant for each method, which puts crystalline ZnO's highest peak at 537.6 eV, the median of seven published spectra, which span 1.1 eV. Lines are Gaussians, 1 eV wide at half height, and there are no vibrations or excitations of a second electron. Everything is for 528 to 548 eV. The edge is where the cross-section first reaches 0.25 Mb, the mean energy is weighted by it, and a peak is a maximum that stands out by 3% of the highest. An initial-state shift is the depth of r²SCAN's 1s level with no hole, less the mean in the perfect cell. For that, the levels of the half of the atoms that lie furthest from the defect are aligned with the perfect cell's. The O is the hydroxyl's, or at a vacancy the one within 4 Å whose level the vacancy changes most, up or down. It's compared with the O at the same site of the perfect film. A film's spectrum would be the mean over all its O. The initial-state shifts aren't corrected for the charged defect's periodic images or background. In, Ga and Zn count as bonded to O within 2.65, 2.35 and 2.5 Å, and to H within 2.45, 2.2 and 2.25, and H to O within 1.3.", "film's_making": "The film is modelled by 7 cubic, periodic and stoichiometric cells of 174 atoms, with no surface and no hydrogen of their own. A learned potential cooled each from a melt, at 30 K/ps from 1,900 to 700 K, at no pressure. Most compositions were cooled more slowly, but those like this one then tend to crystallise. 1 more of this film's cells was dropped for beginning to crystallise. r²SCAN relaxed the cells to zero pressure, though a cube keeps a shear stress of about 1 GPa, and aged them: it put a vacancy (neutral, and +2) or a proton at each O, or a hydride beside each metal atom, relaxed, undid that and relaxed again, and kept any form that was over 0.04 eV lower with no O–O or metal–metal bond. A wider search can still find lower ones. A sputtered or ALD film isn't made so, and its structure may differ.", "known_errors": "At three sites in r²SCAN with a whole hole, a 3×3×3 mesh in place of the four k-points changed the cross-section by 1% on average, and moved the edge and peaks by at most 0.1 eV, though a faint peak can come or go. No larger cell was tried, and no second code has repeated a spectrum.", "lab_check": "Six measured peaks of crystalline β-Ga₂O₃, In₂O₃ and Mg(OH)₂ were compared with our nearest ones. On the scale that we had fixed beforehand, from the highest peaks of ZnO and MgO, r²SCAN's with a whole hole were 1.0 eV off on average, or 30% of the peaks' spacing, which misses our bar of 15%. That matched different peaks of MgO, so after seeing the spectra we set the scale here on ZnO alone. On it the miss is 0.5 eV (15%) with a whole hole in either functional, which is no fresh test. Half a hole does as well on the oxides, but gives no separate first peak in the hydroxide. The heights weren't checked, and we found no measured spectrum of a film like these or of a defect.", "series": "O K edges: oxygen vacancies in amorphous In–Zn oxide (In:Zn = 5:1)", "cell": {"name": "cell 2, site 81", "atoms_with_no_defect": "In60 Zn12 O102", "side_Å": 13.31, "film's_density_g/cm³": 6.63}, "charge": "+2", "metals_about_the_vacant_site_in_the_perfect_film": "In4", "atoms_within_4_Å_of_the_defect_or_described_below,_by_their_numbers_in_this_cell,_xyz_in_Å": "the vacant site: 0.00 0.00 0.00; O 152: 1.55 -0.79 0.42; O 151: -0.72 1.59 0.54; In 57: -0.04 -0.98 1.91; In 30: 0.52 -1.77 -1.21; O 131: -1.45 -1.76 0.39; In 17: -0.65 1.62 -1.53; In 45: 1.45 1.57 0.91; O 119: 0.38 0.00 -2.47; O 134: 1.16 0.56 2.78; O 144: 1.86 2.23 -1.09; O 96: -2.40 0.54 -2.14; O 110: -1.51 0.07 2.92; In 47: -3.14 -1.16 -0.71; In 40: -2.68 1.49 1.77; O 140: -1.00 -2.32 -2.63; O 162: -3.84 0.68 0.12; O 98: -0.25 -2.92 2.67; O 92: 0.94 -3.82 -0.58; In 11: 3.64 -1.20 1.13", "about_this_form": ["The perfect film here is a lower form of the cell, to which the search for this defect led.", "The film doesn't go back once this defect is undone, so its changes include a lasting rearrangement."], "O": "atom 152", "is": "the most changed O within 4 Å", "neighbours_(and_how_many_O_each_metal_has)": "In at 2.17 Å (6 O), In at 2.19 Å (5 O), In at 2.25 Å (5 O), In at 2.41 Å (6 O)", "from_the_defect_Å": 1.79, "in_the_perfect_film": "In at 2.07 Å (5 O), In at 2.10 Å (6 O), In at 2.20 Å (6 O)", "moved_from_there_Å": 1.12, "initial-state_shift_in_r²SCAN_eV": 0.64, "of_which_the_change_from_the_perfect_film_eV": 0.95, "absorption_in_the_perfect_film": {"cross-section_in_Mb_at_every_0.5_eV_from_528_eV": {"r²SCAN, whole hole": "0.00 0.00 0.00 0.01 0.03 0.09 0.21 0.38 0.58 0.76 0.86 0.86 0.71 0.56 0.61 0.74 0.72 0.64 0.69 0.78 0.79 0.70 0.64 0.62 0.52 0.43 0.39 0.35 0.31 0.29 0.29 0.28 0.26 0.26 0.27 0.33 0.40 0.42 0.44 0.43 0.39", "r²SCAN, half a hole": "0.00 0.00 0.01 0.03 0.08 0.16 0.27 0.38 0.53 0.73 0.93 0.93 0.75 0.69 0.76 0.80 0.74 0.76 0.89 1.01 0.95 0.84 0.85 0.79 0.68 0.61 0.52 0.45 0.40 0.37 0.35 0.31 0.29 0.29 0.33 0.39 0.42 0.46 0.48 0.46 0.42", "LAK, whole hole": "0.00 0.00 0.00 0.01 0.03 0.09 0.22 0.38 0.57 0.75 0.85 0.85 0.71 0.56 0.61 0.73 0.70 0.61 0.66 0.75 0.76 0.67 0.62 0.61 0.52 0.42 0.38 0.35 0.31 0.29 0.28 0.27 0.25 0.25 0.27 0.33 0.39 0.42 0.43 0.41 0.38"}, "peaks_in_eV_(and_Mb)": {"r²SCAN, whole hole": "533.3 (0.88), 535.7 (0.75), 537.8 (0.81), 547.1 (0.44)", "r²SCAN, half a hole": "533.2 (0.96), 535.4 (0.80), 537.6 (1.02), 546.9 (0.48)", "LAK, whole hole": "533.3 (0.86), 535.6 (0.74), 537.8 (0.77), 547.0 (0.43)"}, "edge_eV": {"r²SCAN, whole hole": 531.11, "r²SCAN, half a hole": 530.91, "LAK, whole hole": 531.1}, "mean_energy_eV": {"r²SCAN, whole hole": 538.21, "r²SCAN, half a hole": 538.29, "LAK, whole hole": 538.19}}, "absorption_with_the_defect": {"cross-section_in_Mb_at_every_0.5_eV_from_528_eV": {"r²SCAN, whole hole": "0.00 0.00 0.00 0.00 0.01 0.04 0.12 0.36 0.75 1.06 1.24 1.12 0.82 0.62 0.55 0.61 0.63 0.63 0.70 0.68 0.62 0.58 0.53 0.50 0.45 0.41 0.38 0.36 0.33 0.29 0.26 0.23 0.24 0.27 0.30 0.33 0.33 0.33 0.31 0.29 0.31", "r²SCAN, half a hole": "0.00 0.00 0.00 0.01 0.03 0.08 0.20 0.42 0.70 1.06 1.36 1.30 1.00 0.74 0.71 0.76 0.76 0.83 0.88 0.85 0.82 0.75 0.68 0.62 0.57 0.53 0.50 0.45 0.40 0.34 0.29 0.28 0.29 0.31 0.34 0.36 0.37 0.34 0.31 0.32 0.33", "LAK, whole hole": "0.00 0.00 0.00 0.00 0.01 0.04 0.13 0.39 0.77 1.05 1.20 1.08 0.80 0.64 0.57 0.60 0.60 0.60 0.67 0.66 0.59 0.54 0.50 0.47 0.43 0.40 0.38 0.35 0.32 0.29 0.26 0.23 0.24 0.26 0.29 0.32 0.32 0.32 0.30 0.29 0.30"}, "peaks_in_eV_(and_Mb)": {"r²SCAN, whole hole": "533.0 (1.24), 537.1 (0.71)", "r²SCAN, half a hole": "533.2 (1.38), 536.9 (0.88), 545.8 (0.37)", "LAK, whole hole": "533.0 (1.20), 537.2 (0.68)"}, "edge_eV": {"r²SCAN, whole hole": 531.32, "r²SCAN, half a hole": 531.13, "LAK, whole hole": 531.28}, "mean_energy_eV": {"r²SCAN, whole hole": 537.69, "r²SCAN, half a hole": 537.69, "LAK, whole hole": 537.65}}, "change_from_the_perfect_film_eV": {"edge": {"r²SCAN, whole hole": 0.21, "r²SCAN, half a hole": 0.22, "LAK, whole hole": 0.18}, "mean energy": {"r²SCAN, whole hole": -0.52, "r²SCAN, half a hole": -0.61, "LAK, whole hole": -0.54}}, "run_times": ["r²SCAN ground state, with core levels and field gradients, in VASP, 2 runs (173 to 174 atoms): 698 to 814 s each on 16 vCPUs (AMD EPYC).", "r²SCAN single point with a core hole, and its absorption at that density, in VASP, 2 runs (173 to 174 atoms): 2,431 to 4,663 s each on 16 vCPUs (AMD EPYC).", "r²SCAN single point with half a core hole, and its absorption at that density, in VASP, 2 runs (173 to 174 atoms): 2,085 to 2,247 s each on 16 vCPUs (Intel Xeon).", "LAK single point with a core hole, and its absorption at that density, in VASP, 2 runs (173 to 174 atoms): 2,413 to 4,857 s each on 16 vCPUs (AMD EPYC, Intel Xeon).", "LAK ground state, with core levels and field gradients, in VASP, 2 runs (173 to 174 atoms): 821 to 1,222 s each on 16 vCPUs (AMD EPYC)."]}